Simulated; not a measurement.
{"formula": "RbSrHgBi", "space_group": "F-43m", "property": "refractive index and optical absorption", "method": {"name": "r²SCAN with spin–orbit coupling, by independent particles, with the shift that would give HSE06's gap without the coupling, and without excitons, local fields or phonons", "program": "dft", "known_error": "In our tests it missed 15 measured gaps of compounds of Tl, Pb or Bi by 0.4 eV on average, mostly too low, and eight refractive indices were 4% too high."}, "notes": ["Each transition is smeared by 0.1 eV, which limits how well an onset is placed.", "The remaining notes are on the crystal's structure and ground state.", "The ground state's two gaps alone don't show whether spin–orbit coupling has inverted the bands.", "Without spin–orbit coupling, the gap in r²SCAN+rVV10 of a compound of Pb, Bi or Po can be far wider than the real one, as it is in PbTe and Bi₂Te₃.", "With spin–orbit coupling a gap in r²SCAN+rVV10 is usually too narrow, unless the bands are inverted, so it needn't be nearer the real one than the gap without."], "caution": "Some of these results are doubtful; see the notes after them.", "values": {"refractive_index_at_long_wavelengths": 4.57, "electronic_permittivity": 20.9, "refractive_index_at_589_nm": 2.14, "abbe_number": null, "onset_of_direct_absorption_at_1_per_μm_eV": 0.67, "onset_above_band_gap_eV": 0.0, "onset_of_direct_absorption_at_10_per_μm_eV": 0.94, "direct_absorption_at_589_nm_per_μm": 71, "efficiency_of_an_ideal_solar_cell_0.5_μm_thick_by_direct_absorption_percent": 22.0}, "structure": {"cell": {"a": 8.271}, "sites": [["Rb", "4a", 0, 0, 0], ["Sr", "4b", 0.5, 0.5, 0.5], ["Hg", "4c", 0.25, 0.25, 0.25], ["Bi", "4d", 0.75, 0.75, 0.75]], "relaxed_in": "r²SCAN+rVV10", "starting_structure": "a calculated one from the Alexandria database"}, "ground_state": {"method": "r²SCAN+rVV10", "program": "dft", "energy_above_hull_meV_per_atom": 37, "magnetic_order": "none"}, "notes_on_the_results": {"notes": ["Every transition is moved up by 0.03 eV, which without the coupling would make the least direct gap 1.22 eV, as in HSE06. The coupling narrows r²SCAN's least direct gap by 0.55 eV, to 0.63 eV, which the shift makes 0.67 eV. The band gap is taken as 0.67 eV too, since the change in r²SCAN's would leave the one in HSE06 at 0.75 eV, above that direct gap.", "Up to 8 eV, the mean ε₂, smoothed by 0.1 eV, has peaks of 32 at 1.2 eV and 4.6 at 5.7 eV.", "Light of 589 nm lies above the direct gap, so the index there is the real part of a complex one, which we haven't tested and which can change fast with the wavelength. The index doesn't rise from 656 nm to 486, where it is 3.02 and 1.56, so it has no Abbe number.", "Sunlight (AM1.5G) offers 61.1 mA/cm² above the band gap of 0.67 eV, of which a film 500 nm thick on a mirror, with no reflection at its front, absorbs 60.7. With only the radiative loss of a perfect absorber with that gap, a film's efficiency would be 22.0%.", "Without the coupling, by the same functional and shift, absorption would reach 1 per μm at 1.22 eV, which is 0.05 eV above its band gap of 1.17 eV; at 589 nm the absorption would be 101 per μm and the index 3.65; a film's efficiency would be 31.6%."]}, "run_times": {"this_property": ["r²SCAN single point, 2 runs (4 atoms): 6 s (4×4×4 k-mesh) and 7 s (7×7×7 k-mesh) on 4 vCPUs (Intel Xeon).", "r²SCAN single point with band energies, 5 runs (4 atoms, 4×4×4 k-mesh): from 7 s (bands at 25 k-points) to 9 s (bands at 34 k-points) on 4 vCPUs (Intel Xeon), summing to 38 s.", "HSE06 single point with band energies (4 atoms, 5×5×5 k-mesh, bands at 6 k-points): 31 s on 16 vCPUs (Intel Xeon).", "r²SCAN+SOC single point with band energies (4 atoms, 4×4×4 k-mesh, with a search for the band edges over many further k-points): 13 s on 16 vCPUs (Intel Xeon).", "r²SCAN+SOC single point with independent-particle optics (4 atoms, 6×6×6 k-mesh, 30×30×30 k-mesh for the optics, 114 bands): 3.6 min on 16 vCPUs (Intel Xeon).", "r²SCAN single point with independent-particle optics (4 atoms, 6×6×6 k-mesh, 30×30×30 k-mesh for the optics, 57 bands): 31 s on 16 vCPUs (Intel Xeon).", "r²SCAN single point with independent-particle optics (4 atoms, 5×5×5 k-mesh, 57 bands, k·p interpolation between the k-points): 19 s on 4 vCPUs (Intel Xeon).", "Together these used 83 vCPU-minutes."]}}